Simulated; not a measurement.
{"formula": "Pd9Cu2In", "space_group": "P4/mmm", "property": "electric field gradients and quadrupole couplings", "method": {"name": "r²SCAN", "program": "dft", "known_error": "In our tests on 74 crystals, 83 quadrupole couplings of various elements lay typically 10% from the measured ones, and within 25% four times in five, though small ones can be far off."}, "notes": ["Spin–orbit coupling is left out, which can move the gradients at and beside In. In our tests it moved some heavy elements' by next to nothing, and Bi's in Bi₂Se₃ by over half."], "caution": "Some of these results are doubtful; see the notes after them.", "structure": {"cell": {"a": 3.911, "c": 11.565}, "sites": [["Pd", "1a", 0, 0, 0], ["Pd", "2e", 0, 0.5, 0.5], ["Pd", "2g", 0, 0, 0.339], ["Pd", "4i", 0, 0.5, 0.1768], ["Cu", "2h", 0.5, 0.5, 0.3387], ["In", "1c", 0.5, 0.5, 0]], "relaxed_in": "r²SCAN", "starting_structure": "a calculated one from the Alexandria database"}, "values": {"sites": null}, "ground_state": {"method": "r²SCAN", "program": "dft", "energy_above_hull_meV_per_atom": 22, "magnetic_order": "none"}, "notes_on_the_results": {"notes": ["The gradients are for atoms at rest. Vzz is the tensor's principal value of largest size, in 10²¹ V/m², and η its asymmetry. C_Q is the size of eQVzz/h, for ⁶³Cu, which has spin 3/2 and Q = −220 mb (Stone, IAEA, INDC(NDS)-0833, 2021). A site's number counts its element's sites in the structure's order. None is given as a value, since a gradient at Cu didn't settle.", "The gradient at Cu didn't settle, since its Vzz of about −0.23 changes by 0.07 on a coarser mesh of k-points.", "Vzz at other sites: Pd1 −4.96, Pd2 −1.93, Pd3 +1.83, Pd4 −1.43, In −0.30.", "At another element's site that isn't called unsure, a coarser mesh of k-points may change the gradient by up to a quarter, or by 0.04 × 10²¹ V/m² where it is small."]}, "run_times": {"this_property": ["r²SCAN single point with electric field gradients (12 atoms, 1,024 k-points): 44 s on 16 vCPUs (Intel Xeon).", "r²SCAN single point with electric field gradients (12 atoms, 486 k-points): 77 s on 4 vCPUs (Intel Xeon).", "Together these used 17 vCPU-minutes."]}}